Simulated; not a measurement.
{"formula": "SrOsO3", "space_group": "C2/m", "property": "electric field gradients and quadrupole couplings", "method": {"name": "r²SCAN", "program": "dft", "known_error": "These runs use the DFT code's usual PAW data, as the ground state did."}, "notes": ["The gradients are for atoms at rest. Vzz is the tensor's principal value of largest size. A coupling is the size of eQVzz/h, for the isotope's tabulated quadrupole moment Q (Stone, IAEA, INDC(NDS)-0833, 2021). A site's number counts its element's sites in the structure's order.", "Spin–orbit coupling is left out, which can move the gradients at and beside Os. In our tests it moved some heavy elements' by next to nothing, and Bi's in Bi₂Se₃ by over half.", "We haven't compared a gradient at Os with measurement, so the known error doesn't cover it.", "The gradients are those of the magnetic state, whose order, uneven filling of the orbitals or slight distortion can give a site a gradient or an asymmetry that the structure's symmetry forbids. Where it makes a site's atoms differ, the largest is given. An NQR line leaves out the hyperfine field of that order, which would split it.", "The gradient at Os depends on how its open d shell is filled, which spin–orbit coupling, left out here, can change. In our tests on four salts of Fe with nearly degenerate d orbitals, the splittings were mostly 1.6 to 3 times too large.", "The remaining notes are on the crystal's structure and ground state.", "The magnetic orders were compared without spin–orbit coupling, which is strong on Os, and can change which is lowest.", "r²SCAN can choose the wrong magnetic order, or give one to a crystal that really has none."], "caution": "Some of these results are doubtful; see the notes after them.", "values": {"sites": {"Sr": {"Vzz_1e21_V_per_m2": 1.06, "asymmetry": 0.55, "isotope": "87Sr", "quadrupole_coupling_size_MHz": 7.84, "highest_NQR_line_MHz": 1.27}, "Os": {"Vzz_1e21_V_per_m2": 68.1, "asymmetry": 0.03, "Vzz_axis": "at 77° to its shortest bond (to O)", "isotope": "189Os", "quadrupole_coupling_size_MHz": 1416, "highest_NQR_line_MHz": 708}, "O1": {"Vzz_1e21_V_per_m2": -5.38, "asymmetry": 0.87, "isotope": "17O", "quadrupole_coupling_size_MHz": 3.33, "highest_NQR_line_MHz": 0.898}, "O2": {"Vzz_1e21_V_per_m2": 5.65, "asymmetry": 0.82, "isotope": "17O", "quadrupole_coupling_size_MHz": 3.5, "highest_NQR_line_MHz": 0.953}}}, "structure": {"cell": {"a": 12.936, "b": 5.755, "c": 4.235, "beta": 103.35}, "sites": [["Sr", "4i", 0.1635, 0, 0.2053], ["Os", "4i", 0.4369, 0, 0.2723], ["O", "4g", 0, 0.2832, 0], ["O", "8j", 0.1603, 0.2683, 0.6931]], "relaxed_in": "r²SCAN", "starting_structure": "a calculated one from the Alexandria database"}, "ground_state": {"method": "r²SCAN", "program": "dft", "energy_above_hull_meV_per_atom": 2, "magnetic_order": "antiferromagnetic"}, "notes_on_the_results": {"notes": ["By Löwdin's projections in the DFT code, Os's d orbitals hold 5.99 electrons, and dxy + dx²−y² − (dxz + dyz)/2 − dz² is −0.21, with z along the axis of Vzz. These counts move charge from anions to cations, so they compare only between sites with like neighbours, and to about 0.03 electron. A positive imbalance makes Vzz more positive, but uneven p orbitals, which aren't counted, often outweigh it.", "Where the asymmetry is near 1, Vzz's sign and axis say little.", "The remaining notes are on the crystal's structure and ground state.", "Without a U, the gap in r²SCAN of a compound with moments on an open d shell can be several times too narrow."]}, "run_times": {"this_property": ["r²SCAN single point with electric field gradients (20 atoms, 140 k-points, spin-polarised): 56 s on 16 vCPUs (Intel Xeon).", "r²SCAN single point (20 atoms, 140 k-points, spin-polarised): 59 s on 16 vCPUs (Intel Xeon).", "Together these used 31 vCPU-minutes."]}}